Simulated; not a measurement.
{"formula": "TaIr3", "space_group": "Pm-3m", "property": "electron–phonon coupling and superconductivity", "method": {"name": "Harmonic phonons and their coupling to the electrons by linear response in PBEsol, with spin–orbit coupling, and then the isotropic Eliashberg equations, with an assumed μ* of 0.13, the conventional value (arXiv:cond-mat/9604124), which we take at the phonons' root mean square energy", "program": "dft", "known_error": "In our tests on 11 heavy superconductors it gave 0.4 to 3.4 times the measured transition temperatures, and typically 0.8 times."}, "notes": ["The mesh of phonons stands for a supercell 12 Å wide. The electrons' smearing of 0.4 eV, with which the phonons were calculated, can hide a weak charge-density wave. For the sums over the Fermi surface, the phonons and their coupling were interpolated onto a much denser mesh.", "A transition temperature of zero means that none was found down to 0.1 K.", "It's in PBEsol since we don't run r²SCAN's linear response with spin–orbit coupling."], "caution": "Some of these results are doubtful; see the notes after them.", "values": {"electron_phonon_coupling_lambda": 0.21, "lambda_by_the_element_that_moves": {"Ta": 0.04, "Ir": 0.17}, "three_lowest_branches_share_of_lambda_percent": 17, "most_strongly_coupled_share_of_the_zone_that_gives_half_of_lambda_percent": 38, "superconducting_temperature_K": 0.0, "superconducting_temperature_at_other_mu_star_K": {"0.10": 0, "0.16": 0}, "superconducting_temperature_anisotropic_K": 0.0, "sommerfeld_coefficient_with_phonon_enhancement_mJ_per_K2_per_mol_of_formula_units": 3.9, "states_of_both_spins_at_fermi_level_per_eV_per_atom": 0.34, "plasma_energy_eV": 5.1, "root_mean_square_fermi_speed_1e6_m_per_s": 0.65, "coupling_weighted_logarithmic_mean_phonon_energy_meV": 19, "coupling_weighted_root_mean_square_phonon_energy_meV": 20, "lambda_times_mean_square_phonon_energy_meV2": 82, "phonon_energy_below_which_half_of_lambda_lies_meV": 20, "highest_phonon_energy_meV": 27}, "structure": {"cell": {"a": 3.898}, "sites": [["Ta", "1a", 0, 0, 0], ["Ir", "3c", 0, 0.5, 0.5]], "relaxed_in": "r²SCAN", "starting_structure": "a measured one from the Crystallography Open Database"}, "ground_state": {"method": "r²SCAN", "program": "dft", "energy_above_hull_meV_per_atom": 0, "magnetic_order": "none"}, "notes_on_the_results": {"notes": ["The values aren't for the structure given, but for the one to which it relaxes again in PBEsol without spin–orbit coupling, where its volume is 1.1% smaller.", "With an eighth of the points on the mesh for the Fermi surface, λ comes out 1% lower. The full mesh's density of states is within 3% of the converged one. The phonons' own mesh wasn't refined. The phonons were calculated directly at none of the wavevectors that would double the primitive cell, so an instability there could be missed."]}, "run_times": {"this_property": ["PBEsol single point (4 atoms, 128 k-points): 3 s on 4 vCPUs (AMD EPYC 9R45).", "PBEsol relaxation (4 atoms, 686 k-points, 6 steps): 8 s on 4 vCPUs (Intel Xeon Platinum 8488C).", "PBEsol relaxation (4 atoms, 3,456 k-points, 4 steps): 3 s on one H100 GPU.", "PBEsol+SOC DFPT electron–phonon coupling with its ground state, Boltzmann resistivity and Eliashberg equations (4 atoms, 9×9×9 k-mesh, 3×3×3 q-mesh, 26×26×26 fine k- and q-mesh): 6.4 min on 60 vCPUs (AMD EPYC).", "Together these used 6.4 vCPU-hours and 3 s of an H100."]}}